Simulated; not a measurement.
{"formula": "ZnO", "space_group": "P6_3mc", "property": "point defect", "of": {"defect": "Zr on Zn's site"}, "method": {"name": "r²SCAN supercell at one k-point, searched from several starting structures in PBEsol, corrected for its size, and set against HSE06's band edges, with the energies of the states that are stable or nearly so from a larger supercell of 140 atoms", "program": "VASP 6.6.1, with our DFT code for the band edges and the permittivity, and pydefect 0.10.1 for the correction", "known_error": "Twenty-nine levels of Ti to Cu, nearly all in tetrahedral semiconductors, were 0.2 eV from measured ones on average, but both in gaps of over 3.5 eV were 0.8 too high; formation energies were 0.5 eV off for Schottky and Frenkel pairs, nearly all in halides, and a like calculation of neutral oxygen vacancies was 0.8 eV off; those tests had no larger supercell and no 4d or 5d guest."}, "notes": ["Charges from +2 to 0 were calculated, in a supercell of 72 atoms whose images lie 9.7 Å apart. There, at one mean-value k-point, away from Γ, VASP relaxed ten defect structures with PBEsol, and then, with r²SCAN, the best at each charge that the defect held. A relaxation stops, often at its first step in the second functional, once it is predicted to gain under 4 meV more in the first or 8 meV in the second, and that gain is counted. One that runs out of steps may have up to 50 meV left. The size correction (after Kumagai and Oba) uses a static permittivity of 8.8 to 9.7 by axis.", "Each charge's spin was chosen at a k-point that splits degenerate levels, and in PBEsol unless another came close there, so a higher one may be the true one. Only the nearest neighbours are listed, so longer bonds may be left out. HSE06 often makes so wide a gap too narrow, by a few tenths of an eV or, in the widest, by over 2 eV, so levels may lie further from one edge or both than is given, and one just inside the true gap may be missed. The edges' error also passes into the formation energies of charged states, and of those with a shallow or localised carrier.", "The remaining notes are on the crystal's structure and ground state.", "The gap of an oxide of Zn, Cd, In or tetravalent Sn in r²SCAN is often half the real one."], "caution": "Some of these results are doubtful; see the notes after them.", "structure": {"cell": {"a": 3.235, "c": 5.212}, "sites": [["Zn", "2b", "1/3", "2/3", 0], ["O", "2b", "1/3", "2/3", 0.3795]], "relaxed_in": "r²SCAN", "starting_structure": "a measured one from the Crystallography Open Database"}, "values": {"host_band_gap_eV": 2.53, "stable_charges": [2, 1, 0], "further_charges_may_be_stable": true, "transition_levels": [{"charges": "+2/+1", "above_valence_band_eV": 2.4, "below_conduction_band_eV": 0.13, "kind": "shallow donor"}, {"charges": "+1/0", "above_valence_band_eV": 2.49, "below_conduction_band_eV": 0.03, "kind": "shallow donor"}], "formation_energy_with_fermi_level_at_valence_band_top_eV": {"+2": -3.23, "+1": -0.84, "0": 1.66}, "formation_energy_with_fermi_level_in_mid_gap_eV": -0.71, "growth_for_these_energies": {"favours_the_defect": "most", "chemical_potentials_from_elements_at_0_K_eV": {"Zr": -4.68, "Zn": 0.0}, "in_equilibrium_with": ["elemental Zn", "solid ZrO₂ from the Materials Project"]}}, "ground_state": {"method": "r²SCAN", "program": "our DFT code", "energy_above_hull_meV_per_atom": 0, "magnetic_order": "none"}, "notes_on_the_results": {"notes": ["Aligned by the mean electrostatic potential, HSE06's valence-band top lies 0.92 eV below r²SCAN's, and its conduction-band bottom 0.38 eV above r²SCAN's, whose gap is 1.23 eV with the supercell's settings. Unless it is said below, a deep level stays put while those edges move, so its depth changes by that edge's shift.", "With r²SCAN, VASP also relaxed the states that are stable or nearly so in a larger supercell, of 140 atoms whose images lie 12.4 Å apart, and corrected them likewise. That changed their energies by −0.07 eV at +2. The results include those changes, while the structures and any other state's energy are the first cell's. Counting from the valence-band top, the first cell alone gave (+2/+1) shallow, about 0.13 eV from the conduction-band bottom by a hydrogen-like model; (+1/0) shallow, about 0.034 eV from the conduction-band bottom by a hydrogen-like model.", "The level (+2/+1) is shallow: no deeper state of its electron was found by a search that began in PBEsol, and a hydrogen-like model with a calculated band mass of 0.2 free-electron masses binds it by roughly 0.13 eV. The level (+1/0) is shallow: no deeper state of its electron was found by a search that began in PBEsol, and a hydrogen-like model with a calculated band mass of 0.2 free-electron masses binds it by roughly 0.034 eV.", "At a charge of +2, it has 4 O at 1.98 Å, where Zn had 4 O at 1.97 Å.", "Where Zr has a partly filled d or f shell, its levels are less sure, since r²SCAN misplaces such a shell. No run was made at a negative charge, since the search stops where PBEsol shows no level of the defect's own for more electrons, so such a state isn't ruled out.", "O₂ is taken as no richer than at 1000 K and 1 bar, and all else is at 0 K. With the Fermi level less than 1.62 eV above the valence-band top its energy is below zero, so it would form until it had pushed the Fermi level back.", "The functionals r²SCAN and HSE06 agree that this defect can turn positive (a donor level), and that it is stable at a charge of +2, +1 and 0. A level counts here however deep it is, and needn't dope the crystal. Further charges may be stable in each. Of the levels that can be compared, (+2/+1) differs most: r²SCAN and HSE06 make it shallow by the same hydrogen-like model, and differ by under 1% of the gap. These results aren't independent: the hybrid starts from r²SCAN's structures and spins and tries no other charge, and r²SCAN takes HSE06's band edges. The defect wasn't calculated in DD-RSH-CAM.", "Across a series of dopants on Zn's site in this crystal, r²SCAN and HSE06 mostly agree on the trend of the levels that both give as values. Among 14 dopants, 63 pairs of those levels have the same charges and lie at least 5% of the gap apart in some functional, and both put 62 of these pairs in the same order. That leaves out any level that one of them doesn't settle, on which they may agree less. On whether a dopant can turn positive, negative, both or neither anywhere in the gap, they agree for 13 of the 13 whose stable charges both give. DD-RSH-CAM has too few of those levels to be compared."]}, "run_times": {"this_property": ["Our DFT code, r²SCAN single point (4 atoms, 245 k-points): 4 s on 4 vCPUs (Intel Xeon Platinum 8488C).", "Our DFT code, HSE06 single point with band energies (4 atoms, 405 k-points, bands at 1 k-point): 16 s on 16 vCPUs (AMD EPYC).", "Our DFT code, r²SCAN single point with band energies (4 atoms, 486 k-points, bands at 4 k-points): 6 s on 4 vCPUs (Intel Xeon Platinum 8488C).", "Our DFT code, r²SCAN DFPT Γ-point phonons, permittivity and Born charges with their ground state (4 atoms, 600 k-points, further k-points of its own for the field's response): 44 s on 4 vCPUs (Intel Xeon).", "pydefect, finite-size charge corrections, 7 runs: 1 to 3 s each on 4 vCPUs (AMD EPYC), summing to 16 s.", "Its runs, timed or not, include those on the perfect crystal, and any on an element, but not those behind its hull of competing phases."]}}